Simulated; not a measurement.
{"formula": "LaMgAl11O19", "space_group": "P6_3mc", "property": "large polarons", "method": {"name": "r²SCAN, by Fröhlich's model and Feynman's solution of it, from the band masses, the Born charges and the vibrations at Γ", "program": "dft", "known_error": "In our tests on six simple semiconductors and halides, the electrons' coupling lay within 20% of the value that follows from measurements in five (listed by Devreese, arXiv:cond-mat/0004497) and was half of it in CuCl (whose measured phonon we took from memory), and holes, edges of d or f bands and compounds of Pb, Bi or Po weren't tested."}, "notes": ["Masses are in electron masses, at the polar phonons' energy from each band edge, and α is the Fröhlich coupling. The model leaves out short-range forces, which can trap a carrier whatever its α.", "The remaining notes are on the crystal's structure and ground state.", "The gap in r²SCAN is typically 20 to 30% too narrow, by our tests."], "values": {"electron_frohlich_coupling": null, "electron_polaron_binding_meV": null, "electron_polaron_mass_m_e": null, "hole_frohlich_coupling": 4.99, "hole_polaron_binding_meV": 407, "hole_polaron_mass_m_e": null, "mean_longitudinal_polar_phonon_meV": 77}, "structure": {"cell": {"a": 5.587, "c": 22.082}, "sites": [["La", "2b", "1/3", "2/3", 0.0005], ["Mg", "2b", "1/3", "2/3", 0.2759], ["Al", "2a", 0, 0, 0.252], ["Al", "2a", 0, 0, 0.4859], ["Al", "2b", "1/3", "2/3", 0.4374], ["Al", "2b", "1/3", "2/3", 0.5585], ["Al", "2b", "1/3", "2/3", 0.7233], ["Al", "6c", 0.1668, 0.8332, 0.8561], ["Al", "6c", 0.1685, 0.8315, 0.1411], ["O", "2a", 0, 0, 0.1037], ["O", "2a", 0, 0, 0.4026], ["O", "2b", "1/3", "2/3", 0.1871], ["O", "2b", "1/3", "2/3", 0.8051], ["O", "6c", 0.148, 0.852, 0.3054], ["O", "6c", 0.1566, 0.8434, 0.6983], ["O", "6c", 0.1805, 0.8195, 0.4981], ["O", "6c", 0.4935, 0.5065, 0.9002], ["O", "6c", 0.4963, 0.5037, 0.0972]], "relaxed_in": "r²SCAN", "starting_structure": "a calculated one from the Materials Project"}, "ground_state": {"method": "r²SCAN", "program": "dft", "energy_above_hull_meV_per_atom": 0, "magnetic_order": "none"}, "notes_on_the_results": {"notes": ["ε∞ is 3.24 and ε₀ is 12.5, and 1/ε∞ − 1/ε₀, as a mean over directions, is 0.229. The longitudinal polar modes that screen most lie between 25 and 110 meV. One mean stands for them only roughly.", "Electrons, at M: by our interpolation, one of their bands is flat, or curves the other way, in some direction, so no mass is given, and the model isn't applied.", "Holes, at Γ: the conductivity mass is 2.0, and α uses ⟨√m⟩² = 2.4. Summed over the polar modes, α is 4.99, and with a mean phonon of 76 meV the length √(ħ/2mω) is 4.6 Å. The polaron is bound by 407 meV, and its mass is 14. With the band's anisotropy, the coupling adds to the polaron's mass, to first order, as α = 7.57 would in a round band. By direction and band, the masses run from about 0.37 to 6.1 or more, so one mass stands for them only roughly. The polaron's mass counts as no value, since at so strong a coupling it rises steeply with any error in α, and the carrier may trap itself. Another valley at M, 0.10 eV further from the gap, is left out.", "Each band within 0.12 eV of an edge is calculated out to 0.4 Å⁻¹ from it, and interpolated smoothly between the calculated directions. The conductivity mass is from the carriers' mean squared speed in those bands, by Boltzmann's weights. Their kT is set to two fifths of the phonons' energy, so that a parabolic band's current would be carried at that energy.", "For the coupling and the range of masses, a band is taken as a parabola in each direction, which understates α and the polaron's mass where it flattens further out. Where it doesn't reach the phonons' energy, the parabola is fitted where it comes nearest to that, and is rough. In the coupling, a split-off band counts by its Boltzmann factor at 300 K, or is left out if it's over 0.04 eV away and flat in some direction. A polaron's mass is the conductivity mass times the factor that Feynman's whole solution gives for the ellipsoid that best fits its band."]}, "run_times": {"this_property": ["r²SCAN DFPT Γ-point phonons, permittivity and Born charges with their ground state (64 atoms, 16 k-points, further k-points of its own for the field's response): 4.4 min on 16 vCPUs (Intel Xeon).", "r²SCAN single point with band energies, 6 runs (64 atoms, 16 k-points): from 13 s (bands at 5 k-points) to 52 s (bands at 49 k-points) on 16 vCPUs, summing to 3.6 min.", "r²SCAN single point with band energies (64 atoms, 16 k-points, bands at 1 k-point): 32 s on 4 vCPUs (Intel Xeon).", "Together these used 2.2 vCPU-hours."]}}